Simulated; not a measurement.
{"formula": "Sc2MnSi2", "space_group": "C2/m", "property": "electric field gradients and quadrupole couplings", "method": {"name": "r²SCAN", "program": "dft", "known_error": "In our tests on 74 crystals, none a known magnet or with a U, 83 quadrupole couplings lay typically 10% from the measured ones, but small ones can be far off, and in four salts with nearly degenerate d orbitals Fe's Mössbauer splittings were mostly 1.6 to 3 times too large."}, "notes": ["The gradients are for atoms at rest. Vzz is the tensor's principal value of largest size. A coupling is the size of eQVzz/h, for the isotope's tabulated quadrupole moment Q (Stone, IAEA, INDC(NDS)-0833, 2021). A site's number counts its element's sites in the structure's order.", "The gradients are those of the magnetic state, whose order, uneven filling of the orbitals or slight distortion can give a site a gradient or an asymmetry that the structure's symmetry forbids. Where it makes a site's atoms differ, the largest is given. An NQR line leaves out the hyperfine field of that order, which would split it.", "The remaining notes are on the crystal's structure and ground state.", "r²SCAN can give a metal moments that are too large, or that the real one lacks, and can choose the wrong order."], "caution": "Some of these results are doubtful; see the notes after them.", "structure": {"cell": {"a": 10.208, "b": 4.003, "c": 9.495, "beta": 117.76}, "sites": [["Sc", "4i", 0.0066, 0, 0.1777], ["Sc", "4i", 0.1844, 0, 0.6073], ["Mn", "4i", 0.2758, 0, 0.1326], ["Si", "4i", 0.366, 0, 0.9342], ["Si", "4i", 0.4832, 0, 0.6167]], "relaxed_in": "r²SCAN", "starting_structure": "a calculated one from the Alexandria database"}, "values": {"sites": {"Sc1": {"Vzz_1e21_V_per_m2": -1.03, "asymmetry": 0.14, "Vzz_axis": "towards a neighbouring Mn", "isotope": "45Sc", "quadrupole_coupling_size_MHz": 5.46, "highest_NQR_line_MHz": 1.17}, "Sc2": {"Vzz_1e21_V_per_m2": -1.9, "asymmetry": 0.33, "Vzz_axis": "towards a neighbouring Si", "isotope": "45Sc", "quadrupole_coupling_size_MHz": 10.1, "highest_NQR_line_MHz": 2.14}, "Mn": {"Vzz_1e21_V_per_m2": -2.18, "asymmetry": 0.61, "isotope": "55Mn", "quadrupole_coupling_size_MHz": 17.4, "highest_NQR_line_MHz": 4.9}, "Si1": {"Vzz_1e21_V_per_m2": 2.56, "asymmetry": 0.73}, "Si2": {"Vzz_1e21_V_per_m2": 2.66, "asymmetry": 0.29}}}, "ground_state": {"method": "r²SCAN", "program": "dft", "energy_above_hull_meV_per_atom": 1, "magnetic_order": "antiferromagnetic"}, "notes_on_the_results": {"notes": ["At Mn, Si1 and Si2, a coarser mesh of k-points may change the gradient by up to a quarter, or by 0.04 × 10²¹ V/m² where it is small."]}, "run_times": {"this_property": ["r²SCAN single point with electric field gradients, 2 runs (10 atoms, spin-polarised): 2.5 min (1,323 k-points) and 3.8 min (2,400 k-points) on 16 vCPUs (AMD EPYC)."]}}